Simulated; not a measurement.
{"formula": "VSeCl", "space_group": "C2/m", "property": "refractive index and optical absorption", "method": {"name": "r²SCAN+rVV10 by independent particles, moved to HSE06's gap, without excitons, local fields, phonons or spin–orbit coupling", "program": "dft", "known_error": "We have no test on magnets, and in our tests on 54 other crystals with direct gaps over 1.2 eV, it missed the refractive index measured below the gap by 3% on average."}, "notes": ["HSE06 can hold up moments and open a false gap in a compound that is really a metal, as many with one d electron or a mixed valence are.", "The onsets share the error of HSE06's gap. In our tests on 44 magnetic insulators of 3d metals, HSE06 missed the measured gap, mostly an edge of absorption, by 0.7 eV on average, and was usually too wide.", "Coordinates of k are in the reciprocal axes of the conventional cell.", "The remaining notes are on the crystal's structure and ground state.", "Without a U, the gap in r²SCAN+rVV10 of a compound with moments on an open d shell can be several times too narrow.", "r²SCAN+rVV10 can choose the wrong magnetic order, or give one to a crystal that really has none."], "caution": "Some of these results are doubtful; see the notes after them.", "structure": {"cell": {"a": 13.131, "b": 3.564, "c": 5.971, "beta": 112.65}, "sites": [["V", "4i", 0.2475, 0, 0.2841], ["Se", "4i", 0.3819, 0, 0.6956], ["Cl", "4i", 0.1465, 0, 0.828]], "relaxed_in": "r²SCAN+rVV10", "starting_structure": "a calculated one from the Open Quantum Materials Database"}, "values": {"refractive_index_at_long_wavelengths": 2.67, "electronic_permittivity": 7.12, "refractive_index_at_589_nm": 2.87, "refractive_index_at_589_nm_by_polarisation": {"along b": 2.42, "at 9° from a": 2.45, "nearly perpendicular to the ab plane": 3.58}, "birefringence_at_long_wavelengths": 0.41, "birefringence_at_589_nm": 1.156, "abbe_number": null, "onset_of_direct_absorption_at_1_per_μm_eV": 1.68, "onset_above_band_gap_eV": 0.04, "onset_of_direct_absorption_at_10_per_μm_eV": 1.94, "direct_absorption_at_589_nm_per_μm": 8.4, "efficiency_of_an_ideal_solar_cell_0.5_μm_thick_by_direct_absorption_percent": 28.1}, "ground_state": {"method": "r²SCAN+rVV10", "program": "dft", "energy_above_hull_meV_per_atom": 0, "magnetic_order": "ferromagnetic"}, "notes_on_the_results": {"notes": ["Every transition is moved up by 0.97 eV, which makes the least direct gap 1.68 eV, as in HSE06. The band gap in HSE06 is 1.64 eV, and without phonons nothing is absorbed between the two.", "The transition across r²SCAN+rVV10's least direct gap, at the zone-boundary point k = (1, 0, 0), is weak: its Kane energy 2|p|²/m is 0.19 eV, as a mean over polarisations. The first transition at that point whose mean Kane energy is 1 eV or more lies 2.64 eV higher.", "Some polarisation reaches 1 per μm at 1.68 eV, and at 1.92 eV all of them do, a spread of 0.24 eV. The first polarisation lies along b and the last at 39° from a, 90° apart.", "Up to 9 eV, the mean ε₂, smoothed by 0.1 eV, has peaks of 6.6 at 2.8 eV, 8.7 at 4.4 eV and 8.3 at 5.6 eV.", "Light of 589 nm lies above the direct gap, so the index there is the real part of a complex one, which we haven't tested and which can change fast with the wavelength. The mean index doesn't rise from 656 nm to 486, where it is 3.29 and 3.07, so it has no Abbe number.", "Sunlight (AM1.5G) offers 24.3 mA/cm² above the band gap of 1.64 eV, of which a film 500 nm thick on a mirror, with no reflection at its front, absorbs 22.7. With only the radiative loss of a perfect absorber with that gap, a film's efficiency would be 28.1%. That is as uncertain as the absorption near the edge.", "The shift exceeds the gap that it corrects, so the strength of the absorption near the edge is uncertain. Where that absorption is strong, the index is uncertain too, even at long wavelengths. In a magnet one shift for all transitions is crude, and those within an ion's own shell, which colour many such crystals, are missing. Local fields would lower the index and the absorption most for light polarised perpendicular to its layers. In our tests on four layered semiconductors, that index less the one within the layers was 0.2 to 0.6 too high, so a large birefringence may be half the real one, and a small one many times too small or of the wrong sign."]}, "run_times": {"this_property": ["HSE06 single point with band energies (6 atoms, 72 k-points, bands at 4 k-points, spin-polarised): 58 s on 16 vCPUs (Intel Xeon).", "r²SCAN+rVV10 single point with independent-particle optics (6 atoms, 392 k-points, 196-point k-mesh for the optics, 74 bands, k·p interpolation between the k-points, spin-polarised): 37 s on 16 vCPUs (Intel Xeon).", "r²SCAN+rVV10 single point with independent-particle optics (6 atoms, 392 k-points, 1 k-point for the optics, 20 empty bands, spin-polarised): 49 s on 16 vCPUs (Intel Xeon).", "Together these used 38 vCPU-minutes."]}}